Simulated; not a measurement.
{"formula": "MoCo2Zn", "space_group": "P4/mmm", "property": "magnetic ground state among collinear orders", "method": {"name": "r²SCAN", "program": "dft", "known_error": "On metals of V to Ni other than oxides and halides in our tests, it told rightly whether a magnet has a net moment or is an antiferromagnet in 82 of 96, made strong magnets' net moments 14% too large on average, and gave moments to 13 of 22 that have no magnetic order. Its competing phases and elements may have used any of our builds. Put on one zero, their energies agreed within 0.13 meV per atom in nine of ten, but about one magnetic run in fifty ended in another state."}, "notes": ["The moments are spins alone, and a site's is that within a sphere whose radius is about 0.4 of its atom's shortest bond.", "r²SCAN puts the magnetic metals Cr, Fe and Co too low in energy beside many of their compounds, so one that has been made can seem unstable, most of all where that element is among its competing phases.", "Plain r²SCAN's moments in the antiferromagnetic metals that we tested were about right where the measured ones are large, but 1 to 2 μB too high where those are about 2 μB or less. Plain r²SCAN also gives moments, small or large, to many metals that have no magnetic order."], "caution": "Some of these results are doubtful; see the notes after them.", "structure": {"cell": {"a": 2.769, "c": 6.578}, "sites": [["Mo", "1a", 0, 0, 0], ["Co", "2h", 0.5, 0.5, 0.2561], ["Zn", "1b", 0, 0, 0.5]], "relaxed_in": "r²SCAN", "starting_structure": "a calculated one from the Alexandria database"}, "values": {"magnetic_order": "antiferromagnetic", "kind_of_order_is_decided_in_this_method": true, "net_moment_μB_per_formula_unit": 0.0, "site_moments_μB": {"Co": [1.56, -1.56]}, "list_of_orders": [{"order": "the ground state's order (spins opposed in all of the Co–Co pairs at 2.77 Å, none at 3.21 Å and all at 3.37 Å)", "energy_meV_per_magnetic_atom": -185}, {"order": "spins opposed in all of the Co–Co pairs at 2.77 Å, none at 3.21 Å and none at 3.37 Å", "energy_meV_per_magnetic_atom": -159}, {"order": "spins opposed in all of the Co–Co pairs at 2.77 Å, all at 3.21 Å and all at 3.37 Å", "energy_meV_per_magnetic_atom": -146}, {"order": "spins opposed in none of the Co–Co pairs at 2.77 Å, none at 3.21 Å and all at 3.37 Å (1.0 μB on Co)", "energy_meV_per_magnetic_atom": -4.3}, {"order": "parallel spins", "energy_meV_per_magnetic_atom": 0}]}, "ground_state": {"method": "r²SCAN", "program": "dft", "energy_above_hull_meV_per_atom": 72}, "notes_on_the_results": {"notes": ["By their coarse meshes of k-points, the list's energies can be several meV off.", "Spins are opposed in all of the Co–Co pairs at 2.77 Å and in none at 3.21 Å. The spins form (111) layers 1.0 Å apart, two up and two down.", "This is the lowest state found from 21 collinear starts. The list's distances and energies, per Co, are from rougher runs with fewer k-points, on one structure close to the final one. With the two compared states relaxed and with the full k-points, this state lies 55 meV per Co below parallel spins. The list leaves out further states, from +5.2 up.", "Parallel spins gain 127 meV per Co over the state without moments, to which they first led, when they are relaxed from the opposed order's symmetrised structure and larger moments. That shifts atoms by up to 0.07 Å, and the gain includes any tilts or other moves that come with it. The comparison of the orders is with that state."]}}